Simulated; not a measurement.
{"formula": "CsNiNp2S4", "space_group": "Cmcm", "property": "relaxed structure and formation energy", "method": {"name": "r²SCAN", "program": "dft", "known_error": "On compounds of Pa to Cm in our tests, with or without rVV10, it missed over 50 measured formation enthalpies by 0.07 to 0.08 eV per atom and 147 volumes by 2.2% on average."}, "notes": ["A learned potential took the relaxation's first steps, and DFT finished it. No distortion of lower symmetry was looked for, except any that an order of spins or orbitals brings, so the crystal may be unstable against one.", "The values with spin–orbit coupling rest on a further run, with no atom moved and the spins started along c. All the others leave it out. With Pa to Cm we haven't tested the coupling's effect on the formation energy against measurement, and it can differ much between functionals and between programs.", "The hull is built from a list of measured and predicted phases of these elements, in the same method. Most of those were relaxed by a learned potential and then loosely by DFT, which in a few left the potential's cell as it was.", "In our tests the cohesive energies of 22 transition metals missed by 0.4 eV per atom on average, and a compound carries its elements' errors in proportion.", "In our tests the cohesive energies of Th to Cm missed by up to 1 eV per atom.", "The states at the Fermi level are averaged over about 0.1 eV.", "A label such as S1 counts that element's sites, in the structure's order.", "The formation energy is relative to bcc Cs, ferromagnetic fcc Ni, α-Np and orthorhombic S₈.", "Our list of phases has no other structure of this formula, so none was compared.", "A partly filled 5f shell has several states in r²SCAN, and a calculation can end in one that is up to 0.1 eV per atom above the lowest, with another gap and another ranking of the magnetic orders. In our tests, r²SCAN's volumes for metals with moments on uranium, plutonium or americium ran from 6% too small to 15% too large.", "The moments on neptunium are the spins alone, without the orbital moment, which opposes the spin and is usually as large or larger. The real moments on neptunium, and their order, may be quite different, and in many such metals they vanish.", "Neptunium has no stable isotope, so this crystal is radioactive.", "DFT can miss strong correlation in the 5f bands of neptunium, so the real states at the Fermi level may be quite different.", "Without a U, r²SCAN can turn an insulating sulfide or selenide with moments into a metal, as r²SCAN did GaV₄S₈ in our tests, though most such metals had no gap in HSE06 either.", "r²SCAN can give a metal moments that are too large, or that the real one lacks, and can choose the wrong order."], "structure": {"cell": {"a": 4.047, "b": 14.279, "c": 13.799}, "sites": [["Cs", "4c", 0, 0.0993, 0.25], ["Ni", "4c", 0, 0.8309, 0.25], ["Np", "8f", 0, 0.3646, 0.0582], ["S", "4a", 0, 0, 0], ["S", "4c", 0, 0.4063, 0.25], ["S", "8f", 0, 0.2569, 0.6111]], "relaxed_in": "r²SCAN", "before_relaxation": {"source": "a calculated one from the Alexandria database", "left_out_as_compressed": true, "compared_with": "the relaxed cell, which is over 3% larger"}}, "values": {"formation_energy_eV_per_atom": -1.717, "energy_above_hull_meV_per_atom": 18, "cohesive_energy_eV_per_atom": 4.95, "band_gap_eV": 0.0, "states_at_fermi_level_per_eV_per_atom": 0.35, "unenhanced_sommerfeld_coefficient_mJ_per_K2_per_mol_of_atoms": 0.82, "density_g_per_cm3": 6.61, "volume_Å3_per_atom": 24.92, "magnetic_order": "ferrimagnetic", "kind_of_order_is_decided_in_this_method": true, "net_moment_μB_per_formula_unit": 7.0, "formation_energy_with_spin_orbit_eV_per_atom": -1.673, "band_gap_with_spin_orbit_eV": 0.0, "states_at_fermi_level_with_spin_orbit_per_eV_per_atom": 0.36, "dimensions_of_bonding": 3, "is_polar": false, "nearest_neighbours_Å": {"Ni–S": 2.29, "Np–S": 2.71, "Cs–S": 3.42}, "neighbours": {"Cs": "8 S (2 at 3.42, 4 at 3.46 and 2 at 3.73 Å) [1 more S at 4.38 Å]", "Ni": "4 S at 2.29 Å [NiS₄ tetrahedron, angles 105 to 124°]", "Np": "6 S at 2.71 to 2.91 Å [NpS₆ octahedron, angles 83 to 98°]", "S1": "4 Np at 2.91 Å and 2 Cs at 3.73 Å", "S2": "2 Ni at 2.29 Å (124° apart), 2 Np at 2.71 Å and 2 Cs at 3.42 Å", "S3": "1 Ni at 2.29 Å, 3 Np (2 at 2.76 and 1 at 2.80 Å) and 2 Cs at 3.46 Å"}, "shortest_distances_of_other_pairs_Å": {"Ni–Np": 3.37, "Cs–Ni": 3.83}, "lowest_mixture_of_other_formulas": [{"formula": "Cs2Np3S6", "space_group": "C2/m", "share_of_atoms": 0.55, "formation_energy_eV_per_atom": -1.979, "structure_is_from": "Alexandria"}, {"formula": "Np2S3", "space_group": "Pnma", "share_of_atoms": 0.25, "formation_energy_eV_per_atom": -2.181, "structure_is_from": "the Materials Project"}, {"formula": "Cs2Ni3S4", "space_group": "P6_3/mmc", "share_of_atoms": 0.113, "formation_energy_eV_per_atom": -0.901, "structure_is_from": "the Materials Project"}, {"formula": "Ni", "share_of_atoms": 0.087}], "energy_above_that_mixture_meV_per_atom": 18}, "notes_on_the_results": {"notes": ["Through its 4 S, Ni shares edges with 4 Np, and corners with 2 Ni (Ni–S–Ni 124°) and 2 Np. Through its 6 S, Np shares edges with 2 Ni and 5 Np, and corners with 1 Ni and 3 Np (Np–S–Np 155 to 180°). That count leaves out Cs."]}, "run_times": {"relaxation_and_ground_state": ["The learned potential PET-OMat, first guess at the structure, which DFT may not use (16 atoms): 10 s on 4 vCPUs (Intel Xeon).", "r²SCAN single point (16 atoms, 24 k-points, spin-polarised): 5.6 min on 4 vCPUs (AMD EPYC).", "r²SCAN single point, 20 runs (spin-polarised): from 61 s (16 atoms, 180 k-points, light settings) to 25 min (32 atoms, 120 k-points) on 16 vCPUs (AMD EPYC), summing to 85 min.", "r²SCAN relaxation (16 atoms, 135 k-points, spin-polarised, 8 steps): 6.3 min on 16 vCPUs (AMD EPYC).", "r²SCAN single point with band energies, 2 runs (16 atoms, 240 k-points, spin-polarised): 2.8 min (bands at 8 k-points) and 3.0 min (bands at 124 k-points) on 16 vCPUs (AMD EPYC).", "r²SCAN single point with density of states (16 atoms, 81 k-points, 648-point k-mesh for the density of states, spin-polarised): 2.1 min on 16 vCPUs (AMD EPYC).", "r²SCAN+SOC single point with density of states (16 atoms, 81 k-points, 648-point k-mesh for the density of states): 14 min on 16 vCPUs (AMD EPYC).", "Together these used 31 vCPU-hours."]}}